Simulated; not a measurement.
{"formula": "In2O3", "space_group": "Pbcn", "property": "surface energy and band edges", "of": {"face": "(0 1 0)", "termination": "O, with 2 O at 0.37 Å beneath it as cut"}, "method": {"name": "r²SCAN on a slab, with HSE06 for the band edges that are marked so", "program": "dft", "known_error": "In our tests on ten faces, ionisation energies were on average 0.4 eV off in HSE06 and 0.8 in r²SCAN, and up to 1.1 and 1.7 too low (MgO), and seven faces' affinities 0.3 and 0.4 eV off on average, and up to 0.9 and 1.2; the surface energy is untested."}, "notes": ["The band edges are the crystal's own, and leave out the face's states in the gap.", "The cut breaks 17.9 In–O (2.15 to 2.22 Å) bonds per nm², for the two new faces together.", "The slab is bare and stoichiometric. A learned potential (PET-OMat) chose its cut and starting positions, from which r²SCAN relaxed it, with its middle held. A reconstruction may have been missed.", "The remaining notes are on the crystal's structure and ground state.", "The gap of an oxide of Zn, Cd, In or tetravalent Sn in r²SCAN is often half the real one."], "caution": "The crystal's structure or ground state is in some doubt; see the notes after the results.", "values": {"surface_energy_J_per_m2": 1.59, "ionisation_energy_eV": 7.57, "electron_affinity_eV": 5.99, "ionisation_energy_hse06_eV": 8.27, "electron_affinity_hse06_eV": 5.8, "gap_at_face_eV": 0.6, "filled_surface_states_above_valence_top_eV": 0.98, "tensile_surface_stress_averaged_over_directions_N_per_m": 1.6, "outer_atoms_move_out_from_slab_middle_A": {"O": -0.05}}, "measured": ["Measured on In2O3 (Ia-3): electron affinity 4.5 eV.", "Measured on In2O3 (Ia-3): ionisation energy 8.15 eV."], "structure": {"cell": {"a": 7.974, "b": 5.516, "c": 5.611}, "sites": [["In", "8d", 0.1146, 0.2475, 0.0288], ["O", "4c", 0, 0.9573, 0.25], ["O", "8d", 0.1508, 0.3903, 0.3955]], "relaxed_in": "r²SCAN", "starting_structure": "a calculated one from the Materials Project", "slab": {"atoms": 60, "thickness_A": 16.5, "surface_cell": {"a": 5.61, "b": 7.97, "gamma": 90.0}}}, "ground_state": {"method": "r²SCAN", "program": "dft", "energy_above_hull_meV_per_atom": 39, "magnetic_order": "none"}, "notes_on_the_results": {"notes": ["The remaining notes are on the crystal's structure and ground state.", "The crystal lies 39 meV per atom above another structure of this formula, a measured one (COD 2310009) in space group Ia-3."]}, "run_times": {"this_property": ["The learned potential PET-OMat, first guess at the structure, which DFT may not use (20 atoms): 12 s on 4 vCPUs (AMD EPYC).", "The learned potential PET-OMat, screening and relaxations of candidate slabs, 3 runs (at most 128 atoms): from 93 s (1 face) to 7.1 min (13 faces) on 16 vCPUs (AMD EPYC), summing to 11 min.", "r²SCAN relaxation in a fixed cell, 6 runs (cell with vacuum): from 16 s (40 atoms, 9 k-points, 4 steps) to 2.1 min (120 atoms, 6 k-points, 7 steps) on 16 vCPUs (AMD EPYC), summing to 4.7 min.", "r²SCAN single point, 5 runs: from 9 s (20 atoms, 4×4×4 k-mesh) to 33 s (40 atoms, 16 k-points, cell with vacuum) on 4 vCPUs (AMD EPYC), summing to 1.8 min.", "r²SCAN single point, 7 runs: from 16 s (40 atoms, 72 k-points) to 1.7 min (120 atoms, 12 k-points, cell with vacuum) on 16 vCPUs (AMD EPYC), summing to 4.7 min.", "r²SCAN single point with band energies, 3 runs (cell with vacuum): from 59 s (60 atoms, 20 k-points, bands at 29 k-points) to 3.1 min (120 atoms, 12 k-points, bands at 14 k-points) on 16 vCPUs (AMD EPYC), summing to 5.2 min.", "r²SCAN single point with band energies, 2 runs (20 atoms, bands at 1 k-point): 5 s (32 k-points) and 5 s (36 k-points) on 4 vCPUs (AMD EPYC).", "HSE06 single point with band energies (20 atoms, 32 k-points, bands at 2 k-points): 29 s on 16 vCPUs (AMD EPYC).", "HSE06 single point, 2 runs (40 atoms, 9 k-points, cell with vacuum): 5.0 to 6.7 min each on 16 vCPUs (AMD EPYC).", "HSE06 single point (80 atoms, 6 k-points, cell with vacuum): 28 min on 32 vCPUs (AMD EPYC).", "Together these used 25 vCPU-hours.", "These runs were for 3 cuts of its faces together."]}}